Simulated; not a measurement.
{"formula": "YMg2Rh2", "space_group": "P4/mbm", "property": "plasma frequency and Fermi velocity", "method": {"name": "r²SCAN", "program": "The DFT code and BoltzTraP2 26.3.1", "known_error": "In our tests on 28 metals, its plasma frequencies missed the measured ones by 13% in the median and were mostly too high, most of all in the magnets Fe and FeSn, at 1.7 and 2.6 times the measured."}, "notes": ["BoltzTraP2 interpolated the bands from 130 irreducible k-points. The sums over the Fermi surface are at 300 K, without spin–orbit coupling. The plasma frequency is Drude's, unscreened. All electrons are taken to have one mean free path λ, which isn't calculated. Correlations that make electrons heavier are left out."], "values": {"plasma_frequency_eV": 3.79, "rms_fermi_velocity_1e5_m_per_s": 5.71, "resistivity_times_mean_free_path_1e-16_ohm_m2": 20.3, "lowest_plasma_frequency_eV": 3.18, "highest_plasma_frequency_eV": 4.78, "resistivity_times_mean_free_path_along_best_axis_1e-16_ohm_m2": 12.9, "resistivity_times_mean_free_path_along_worst_axis_1e-16_ohm_m2": 28.5}, "structure": {"cell": {"a": 7.495, "c": 3.195}, "sites": [["Y", "2a", 0, 0, 0], ["Mg", "4h", 0.1363, 0.6363, 0.5], ["Rh", "4g", 0.3407, 0.8407, 0]], "relaxed_in": "r²SCAN", "starting_structure": "a calculated one from the Alexandria database"}, "ground_state": {"method": "r²SCAN", "program": "dft", "energy_above_hull_meV_per_atom": 78, "magnetic_order": "none"}, "notes_on_the_results": {"notes": ["The plasma frequency is 3.18 eV in the ab plane and 4.78 along c, with a root mean square of 3.79. On their own k-mesh, these sums have 0.30 states per eV and atom at the Fermi level.", "The resistivity times λ is 28.5 × 10⁻¹⁶ Ω m² in the ab plane and 12.9 along c, with a harmonic mean of 20.3."]}, "run_times": {"this_property": ["r²SCAN single point with band energies (10 atoms, 252 k-points, bands at 54 k-points): 16 s on 4 vCPUs (AMD EPYC).", "r²SCAN single point with band energies, 2 runs (10 atoms, 252 k-points): 11 s (bands at 130 k-points) and 15 s (bands at 320 k-points) on 16 vCPUs (AMD EPYC).", "BoltzTraP2, band interpolation and Boltzmann transport, 2 runs (10 atoms, 6 bands): 6 s (54 irreducible k-points) and 7 s (130 irreducible k-points) on 4 vCPUs (AMD EPYC).", "Together these used 8.9 vCPU-minutes."]}}